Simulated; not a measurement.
{"formula": "K2CaCoF6", "space_group": "P2/m", "property": "refractive index and optical absorption", "method": {"name": "r²SCAN+U by independent particles, moved to HSE06's gap, without excitons, local fields, phonons or spin–orbit coupling", "program": "dft", "known_error": "We have no test on magnets, and in our tests on 54 other crystals with direct gaps over 1.2 eV, it missed the refractive index measured below the gap by 3% on average."}, "notes": ["In a magnet one shift for all transitions is crude, and those within an ion's own shell, which colour many such crystals, are missing.", "The onsets share the error of HSE06's gap. In our tests on 44 magnetic insulators of 3d metals, HSE06 missed the measured gap, mostly an edge of absorption, by 0.7 eV on average, and was usually too wide.", "The remaining notes are on the crystal's structure and ground state.", "In our tests on five chlorides and bromides, the gap in r²SCAN with a U was up to 1.5 eV too narrow. We have tested no fluoride, whose gap may be several eV too narrow.", "r²SCAN+U can choose the wrong magnetic order, or give one to a crystal that really has none.", "With a U, an order of the d orbitals can distort a crystal far more than it really does."], "caution": "Some of these results are doubtful; see the notes after them.", "structure": {"cell": {"a": 4.29, "b": 5.966, "c": 5.959, "beta": 90.07}, "sites": [["K", "1a", 0, 0, 0], ["K", "1f", 0, 0.5, 0.5], ["Ca", "1e", 0.5, 0.5, 0], ["Co", "1g", 0.5, 0, 0.5], ["F", "1b", 0, 0.5, 0], ["F", "1c", 0, 0, 0.5], ["F", "4o", 0.4957, 0.2389, 0.738]], "relaxed_in": "r²SCAN+U (U = 2.3 eV on Co)", "starting_structure": "a calculated one, made by putting other elements into a structure from the Materials Project or the Crystallography Open Database and relaxing it with the learned potential PET-OMat"}, "values": {"refractive_index_at_long_wavelengths": 1.45, "electronic_permittivity": 2.09, "refractive_index_at_589_nm": 1.45, "birefringence_at_long_wavelengths": 0.006, "birefringence_at_589_nm": 0.007, "abbe_number": 88, "onset_of_direct_absorption_at_1_per_μm_eV": 7.29, "onset_above_band_gap_eV": 2.13, "onset_of_direct_absorption_at_10_per_μm_eV": 7.43, "direct_absorption_at_589_nm_per_μm": 0, "efficiency_of_an_ideal_solar_cell_0.5_μm_thick_by_direct_absorption_percent": 0.0}, "ground_state": {"method": "r²SCAN+U", "program": "dft", "energy_above_hull_meV_per_atom": 32, "magnetic_order": "antiferromagnetic"}, "notes_on_the_results": {"notes": ["Every transition is moved up by 1.17 eV, which makes the least direct gap 5.18 eV, as in HSE06. The band gap in HSE06 is 5.16 eV, and without phonons nothing is absorbed between the two.", "The transition across r²SCAN+U's least direct gap is forbidden or nearly so: its Kane energy 2|p|²/m is under 0.01 eV. No transition at that point up to 3.0 eV higher has a mean Kane energy of 1 eV.", "Direct absorption that is under 1 per μm, but can still matter in a thick piece, begins at the least direct gap of 5.18 eV.", "Some polarisation reaches 1 per μm at 6.32 eV, but from 6.78 to 7.28 eV none does, and only at 7.29 eV do they all. The first polarisation lies at 41° from c and the last along a, 50° apart. In between, the strongest absorption falls back to 0.07 per μm, at 6.59 eV.", "Up to 12 eV, the mean ε₂, smoothed by 0.1 eV, has peaks of 0.58 at 7.5 eV and 1.5 at 10.6 eV.", "A weaker band lies below the main absorption, and the onset at 1 per μm may be either's.", "The remaining notes are on the crystal's structure and ground state.", "The crystal's structure is within 0.1 Å of space group P4/mmm.", "The crystal's relaxation began in space group P4/mmm with 10 atoms in the primitive cell, and didn't keep that symmetry."]}, "run_times": {"this_property": ["HSE06 single point with band energies (20 atoms, 24 k-points, bands at 4 k-points, spin-polarised): 70 s on 16 vCPUs (Intel Xeon).", "r²SCAN+U single point with independent-particle optics (20 atoms, 150 k-points, 171 bands, k·p interpolation between the k-points, spin-polarised): 91 s on 16 vCPUs (Intel Xeon).", "r²SCAN+U single point with independent-particle optics (20 atoms, 150 k-points, 1 k-point for the optics, 56 empty bands, spin-polarised): 37 s on 16 vCPUs (Intel Xeon).", "Together these used 53 vCPU-minutes."]}}